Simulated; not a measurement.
{"formula": "Ca2CuZn2P3", "space_group": "P6_3/mmc", "property": "band gap under pressure", "method": {"name": "r²SCAN, from cells of slightly less and more volume with the shape and atoms relaxed, at 0 K", "program": "dft", "known_error": "In our tests of r²SCAN on nine mostly stiff crystals without moments, the gap's dE/d ln V was on average 1.0 eV from the measured one and its dE/dP 7 meV per GPa, though a soft crystal's error per GPa can be many times that."}, "caution": "Some of these results are doubtful; see the notes after them.", "values": {"gap_slope_with_pressure_meV_per_GPa": -9.6, "gap_slope_with_log_volume_eV": 0.73, "least_direct_gap_slope_with_log_volume_eV": -1.61, "hydrostatic_bulk_modulus_GPa": 75.7}, "structure": {"cell": {"a": 4.014, "c": 21.466}, "sites": [["Ca", "4e", 0, 0, 0.1586], ["Cu", "2c", "1/3", "2/3", 0.25], ["Zn", "4f", "1/3", "2/3", 0.5425], ["P", "2d", "1/3", "2/3", 0.75], ["P", "4f", "1/3", "2/3", 0.075]], "relaxed_in": "r²SCAN", "starting_structure": "a measured one from the Crystallography Open Database"}, "ground_state": {"method": "r²SCAN", "program": "dft", "energy_above_hull_meV_per_atom": 0, "band_gap_eV": 0.43, "magnetic_order": "none"}, "notes_on_the_results": {"notes": ["With 2% less and more volume (steps of 0.02 in ln V), and the shape and atoms relaxed, the pressure changes by +1.58 and −1.45 GPa, which is a bulk modulus of 75.7 GPa. Each 1% of volume changes a by 0.28% and c by 0.45%.", "The r²SCAN gap changes by −15 meV when squeezed and by +14 meV when stretched, so dE/d ln V is 0.73 eV and dE/dP is −9.6 meV per GPa.", "The least direct gap changes by +32 meV when squeezed and by −32 meV when stretched, so its dE/d ln V is −1.61 eV and its dE/dP is 21.2 meV per GPa.", "A slope of under 1 eV in the volume is within the method's error, so even its sign is unsure.", "The remaining notes are on the crystal's structure and ground state.", "In r²SCAN, a gap as narrow as this crystal's is often half the real one, or less."]}, "run_times": {"this_property": ["r²SCAN relaxation in a fixed cell, 5 runs (16 atoms, 162 k-points): from 17 s (3 steps) to 40 s (4 steps) on 16 vCPUs, summing to 2.4 min.", "r²SCAN single point with band energies, 3 runs (16 atoms, 128 k-points): from 19 s (bands at 25 k-points) to 19 s (bands at 27 k-points) on 4 vCPUs (AMD EPYC), summing to 57 s.", "Together these used 42 vCPU-minutes."]}}